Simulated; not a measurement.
{"formula": "Ag2GaTeSe4", "space_group": "P1", "property": "orbital make-up of the electronic states", "method": {"name": "r²SCAN+rVV10, with Löwdin's projections of the states", "program": "our DFT code", "known_error": "In our tests on 61 crystals, our DFT code and VASP agreed within 0.05 eV on a centre and 1 point on a share nine times in ten, but another choice of orbitals often changes a share by 10 to 60% of itself, and typically moves a centre by 0.1 eV, or by 0.3 for an early metal's d and 0.7 for a metal's p."}, "notes": ["Our DFT code projects the states on free atoms' orbitals, made orthogonal by Löwdin's method, and our own script averages over energy, so counts and shares are approximate.", "A shell's centre is the mean energy of the middle 80% of its filled states, over all its element's atoms, and its marks are the means around their 10% and 90% points. Its count includes its share of the bonds, so a formally empty shell has one too.", "Energies are from the Fermi level, and states are counted down to −12 eV, or −17 for Ga 4s, Ga 4p, Te 5s, Te 5p and Se 4p. A shell may have gaps between its marks, so its centre is a mean and needn't be a level. Weight in a distant band can pull a mark far out, and the centre too.", "Densities of states are of both spins, and are converged to about 5%, except beside narrow peaks and in dips. Those at the Fermi level are averaged over about 0.1 eV, so beside a steep edge they take in its tail.", "The rest of the states lies in shells that aren't named, such as most elements' outer s, or in no orbital, as between the atoms. Most metals' empty p shells aren't projected on, so their neighbours' counts and shares take in part of that weight.", "These states are calculated without spin–orbit coupling, which would split Se 4p and Te 5p."], "values": {"filled_shells": {"Ag 4d": {"electrons_per_atom": 9.8, "centre_eV": -3.87, "lower_mark_eV": -4.9, "upper_mark_eV": -2.2}, "Ga 4s": {"electrons_per_atom": 1.1, "centre_eV": -7.59, "lower_mark_eV": -14.0, "upper_mark_eV": -3.7}, "Ga 4p": {"electrons_per_atom": 1.8, "centre_eV": null, "lower_mark_eV": null, "upper_mark_eV": -1.7}, "Te 5s": {"electrons_per_atom": 1.9, "centre_eV": -11.31, "lower_mark_eV": -14.3, "upper_mark_eV": -5.2}, "Te 5p": {"electrons_per_atom": 3.6, "centre_eV": -3.57, "lower_mark_eV": null, "upper_mark_eV": -0.8}, "Se 4p": {"electrons_per_atom": 4.5, "centre_eV": -2.87, "lower_mark_eV": -5.7, "upper_mark_eV": -0.7}}, "states_at_the_fermi_level_per_eV_per_atom": 0.39, "mean_states_per_eV_per_atom_in_ranges_from_the_fermi_level": {"−1.5 to 0 eV": 0.63, "−0.3 to 0 eV": 0.32, "0 to 0.3 eV": 0.37, "0 to 1.5 eV": 0.11}, "shares_at_the_fermi_level_percent": {"Se 4p": 53, "Te 5p": 28, "Ag 4d": 12, "Ga 4p": 2, "Ga 4s": 1, "Te 5s": 1, "the rest": 4}, "states_at_the_fermi_level_per_eV_per_atom_of_its_element": {"Ag 4d": 0.19, "Ga 4s": 0.019, "Ga 4p": 0.049, "Te 5s": 0.019, "Te 5p": 0.86, "Se 4p": 0.42}}, "structure": {"cell": {"a": 5.645, "b": 6.28, "c": 6.724, "alpha": 109.02, "beta": 109.3, "gamma": 97.01}, "sites": [["Ag", "1a", 0, 0, 0], ["Ag", "1a", 0.0691, 0.778, 0.5781], ["Ga", "1a", 0.6736, 0.2656, 0.5695], ["Te", "1a", 0.6459, 0.503, 0.1189], ["Se", "1a", 0.0475, 0.5747, 0.848], ["Se", "1a", 0.3547, 0.3948, 0.3183], ["Se", "1a", 0.5438, 0.0675, 0.785], ["Se", "1a", 0.8454, -0.0024, 0.3434]], "relaxed_in": "r²SCAN+rVV10", "starting_structure": "a calculated one from the Alexandria database"}, "ground_state": {"method": "r²SCAN+rVV10", "program": "our DFT code", "energy_above_hull_meV_per_atom": 112, "magnetic_order": "none"}, "notes_on_the_results": {"notes": ["Part of Ga 4p lies far down, among the s bands, which pull its lower mark down to −13.6 eV, and can pull its centre too, which comes out at −6.21 eV, so neither is given as a value.", "Part of Te 5p lies far down, among the s bands, which pull its lower mark down to −7.5 eV, so that isn't given as a value.", "Within 1.5 eV of the Fermi level the density of states, per eV and atom and averaged over about 0.1 eV, is highest (0.97) at −0.90 eV. Unaveraged, it is under 0.002, as in a gap or a very light band, from about +0.47 to +1.17 eV."]}, "run_times": {"this_property": ["Our DFT code, r²SCAN+rVV10 single point with density of states (8 atoms, 252 k-points, 1,716-point k-mesh for the density of states): 2.5 min on 16 vCPUs (Intel Xeon)."]}}